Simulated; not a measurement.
{"formula": "Cd(SH)I", "space_group": "Pmn2_1", "property": "spin–orbit splittings at the band edges", "method": {"name": "r²SCAN with spin–orbit coupling", "program": "dft", "known_error": "In our tests on 11 semiconductors with no atom heavier than tellurium, r²SCAN's split-off energies were typically 5% under the measured ones (in Carrier and Wei, arXiv:cond-mat/0403409), while its gaps are usually too narrow, and its spin splittings have had only one test against measurement (Sakano et al., arXiv:1205.3005)."}, "notes": ["The bands, and so the gap, were made self-consistent with spin–orbit coupling, with no atom moved.", "Coordinates of k are in the reciprocal axes of the conventional cell.", "The remaining notes are on the crystal's structure and ground state.", "The gap in r²SCAN+rVV10 is typically 20 to 30% too narrow, by our tests.", "With spin–orbit coupling a gap in r²SCAN+rVV10 is usually too narrow, so it needn't be nearer the real one than the gap without."], "caution": "The crystal's structure or ground state is in some doubt; see the notes after the results.", "structure": {"cell": {"a": 4.131, "b": 6.984, "c": 6.511}, "sites": [["Cd", "2a", 0, 0.2041, 0], ["H", "2a", 0, 0.7701, 0.1425], ["S", "2a", 0, 0.918, 0.277], ["I", "2a", 0, 0.5975, 0.7585]], "relaxed_in": "r²SCAN+rVV10", "starting_structure": "a calculated one, made by putting other elements into a structure from the Materials Project or the Crystallography Open Database and relaxing it with the learned potential PET-OMat"}, "values": {"r²SCAN_gap_without_the_coupling_eV": 1.91, "r²SCAN_gap_with_the_coupling_eV": 1.72, "valence_top_at": "near k = (0.03, 0.49, 0.01)", "conduction_bottom_at": "near k = (0.01, 0, 0)", "valence_spin_splitting_meV": 56, "valence_spin_splitting_coefficient_α_eV_Å": 0.66, "conduction_spin_splitting_meV": 23, "conduction_spin_splitting_coefficient_α_eV_Å": 0.56}, "ground_state": {"method": "r²SCAN+rVV10", "program": "dft", "energy_above_hull_meV_per_atom": 6, "magnetic_order": "none"}, "notes_on_the_results": {"notes": ["Without the coupling, neither edge is a threefold level that lies clear of the other bands, so no split-off energy is given.", "Spins at the valence edge: the band's two branches lie 56 meV apart. The edge lies 0.043 Å⁻¹ from the zone-boundary point k = (0, 0.5, 0), where time reversal makes them meet, and 9.9 meV higher than the band there. Near that point they part by 2αk, with a linear coefficient α of 0.66 eV Å along [1 0 0], 0.07 along [0 1 0], and next to nothing at right angles to both. The spins keep mostly to one axis, along [0 1 0]. Their component along it makes up 100% of their squared length, with each direction of k weighted by its splitting squared. Rashba's pattern makes up 45% of the spins' squared length, with the same weights.", "Spins at the conduction edge: the band's two branches lie 23 meV apart. The edge lies 0.022 Å⁻¹ from Γ, where time reversal makes them meet, and 4.4 meV lower than the band there. Near Γ they part by 2αk, with a linear coefficient α of 0.56 eV Å along [1 0 0], 0.35 along [0 1 0], and next to nothing at right angles to both. The spins circle round the point at right angles to k, in Rashba's pattern. Their component along any one axis makes up at most 73% of their squared length, with each direction of k weighted by its splitting squared. Rashba's pattern makes up 95% of the spins' squared length, with the same weights.", "The remaining notes are on the crystal's structure and ground state.", "The crystal's strongest bonds, judged by their lengths, formed layers before its relaxation, and now form a three-dimensional network."]}, "run_times": {"this_property": ["r²SCAN single point, 2 runs (8 atoms): 8 s (54 k-points) and 19 s (224 k-points) on 4 vCPUs (Intel Xeon).", "r²SCAN single point with band energies, 2 runs (8 atoms, 54 k-points): 10 s (bands at 8 k-points) and 21 s (bands at 87 k-points) on 4 vCPUs (Intel Xeon).", "r²SCAN+SOC single point with band energies (8 atoms, 54 k-points, with a search for the band edges over many further k-points): 38 s on 16 vCPUs (Intel Xeon).", "Together these used 14 vCPU-minutes."]}}